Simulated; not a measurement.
{"formula": "C19H14FNO2", "space_group": "P-1", "property": "refractive index and optical absorption", "method": {"name": "r²SCAN+rVV10 by independent particles, moved to HSE06's gap, without excitons, local fields, phonons or spin–orbit coupling", "program": "dft", "known_error": "In our tests on three crystals of molecules or rare-gas atoms the refractive index was 6 to 9% too high, partly because their relaxed cells are denser than the measured ones."}, "notes": ["Local fields, which are strong in a molecule or a molecular ion, would lower the index most along its bonds, and can halve the birefringence, though they hardly changed a carbonate's.", "The onsets rest on HSE06's gap, which is too narrow in such crystals, and leave out excitons, which lower a real edge and so take back much of that error, or reverse it. In our two tests, that gap lay 0.3 and 0.4 eV above the measured edge of absorption.", "Coordinates of k are in the reciprocal axes of the conventional cell.", "The remaining notes are on the crystal's structure and ground state.", "In a crystal of molecules, the gap in r²SCAN+rVV10 was typically 35 to 45% narrower than by G₀W₀ in our tests."], "structure": {"cell": {"a": 9.147, "b": 9.355, "c": 9.756, "alpha": 78.38, "beta": 61.68, "gamma": 73.53}, "sites": [["C", "2i", 0.0049, 0.4466, 0.2272], ["C", "2i", 0.0161, 0.1958, 0.1882], ["C", "2i", 0.029, 0.6498, 0.8408], ["C", "2i", 0.085, 0.3885, 0.3234], ["C", "2i", 0.0953, 0.1381, 0.2847], ["C", "2i", 0.1312, 0.2337, 0.3524], ["C", "2i", 0.2073, 0.1663, 0.462], ["C", "2i", 0.232, 0.7224, 0.2499], ["C", "2i", 0.2513, 0.1284, 0.7528], ["C", "2i", 0.3048, 0.25, 0.4853], ["C", "2i", 0.2891, 0.7375, 0.3539], ["C", "2i", 0.3524, -0.001, 0.8103], ["C", "2i", 0.351, 0.6916, 0.0985], ["C", "2i", 0.418, 0.3349, 0.3747], ["C", "2i", 0.4213, 0.3072, 0.8477], ["C", "2i", 0.4625, 0.7236, 0.3065], ["C", "2i", 0.4812, 0.2699, 0.5787], ["C", "2i", 0.4764, 0.3232, 0.9528], ["C", "2i", 0.4708, 0.655, 0.5685], ["H", "2i", 0.0122, 0.8789, 0.8634], ["H", "2i", 0.031, 0.4331, 0.7938], ["H", "2i", 0.0924, 0.6054, 0.9152], ["H", "2i", 0.1095, 0.4632, 0.3779], ["H", "2i", 0.1273, 0.0187, 0.3116], ["H", "2i", 0.0982, 0.7375, 0.2822], ["H", "2i", 0.1988, 0.7647, 0.4722], ["H", "2i", 0.291, 0.9877, 0.9376], ["H", "2i", 0.2858, 0.3225, 0.8864], ["H", "2i", 0.3487, 0.9002, 0.7689], ["H", "2i", 0.371, 0.5935, 0.623], ["H", "2i", 0.3858, 0.3486, 0.0713], ["H", "2i", 0.4246, 0.3786, 0.2614], ["H", "2i", 0.4848, 0.0047, 0.7644], ["O", "2i", 0.098, 0.1641, 0.8149], ["O", "2i", 0.1929, 0.0406, 0.528], ["N", "2i", 0.3464, 0.2094, 0.6101], ["F", "2i", 0.2965, 0.675, 0.9971]], "relaxed_in": "r²SCAN+rVV10", "starting_structure": "a measured one from the Crystallography Open Database"}, "values": {"refractive_index_at_long_wavelengths": 1.85, "electronic_permittivity": 3.41, "refractive_index_at_589_nm": 1.94, "refractive_index_at_589_nm_by_polarisation": {"at 49° from b": 1.71, "another way at 49° from b": 1.85, "at 28° from a": 2.21}, "birefringence_at_long_wavelengths": 0.373, "birefringence_at_589_nm": 0.499, "abbe_number": 10, "onset_of_direct_absorption_at_1_per_μm_eV": 3.32, "onset_above_band_gap_eV": 0.04, "onset_of_direct_absorption_at_10_per_μm_eV": 3.33, "direct_absorption_at_589_nm_per_μm": 0, "efficiency_of_an_ideal_solar_cell_0.5_μm_thick_by_direct_absorption_percent": 2.0}, "ground_state": {"method": "r²SCAN+rVV10", "program": "dft", "energy_above_hull_meV_per_atom": 243, "magnetic_order": "none"}, "notes_on_the_results": {"notes": ["Every transition is moved up by 0.72 eV, which makes the least direct gap 3.32 eV, as in HSE06. The band gap in HSE06 is 3.28 eV, and without phonons nothing is absorbed between the two.", "The transition across r²SCAN+rVV10's least direct gap, at a point near k = (0.19, −0.15, 0.07), is weak: its Kane energy 2|p|²/m is 0.57 eV, as a mean over polarisations. The first transition at that point whose mean Kane energy is 1 eV or more lies 1.55 eV higher. But absorption is strong just above that gap, so the transition across the least direct gap doesn't describe the edge.", "Some polarisation reaches 1 per μm at 3.32 eV, and at 4.19 eV all of them do, a spread of 0.87 eV. The first polarisation lies at 26° from a and the last at 55° from c, 77° apart. In between, the strongest absorption falls back to 0.00 per μm, at 3.89 eV.", "Up to 10 eV, the mean ε₂, smoothed by 0.1 eV, has peaks of 4.0 at 3.5 eV, 3.4 at 4.8 eV, 4.9 at 6.1 eV and 1.3 at 8.5 eV.", "The remaining notes are on the crystal's structure and ground state.", "Its volume ends 9% smaller than in the measured structure from which it began. The calculation leaves out thermal and zero-point expansion."]}, "run_times": {"this_property": ["HSE06 single point with band energies (74 atoms, 18 k-points, bands at 7 k-points): 79 s on 32 vCPUs (Intel Xeon).", "r²SCAN+rVV10 single point with independent-particle optics (74 atoms, 3×3×3 k-mesh, 288 bands, k·p interpolation between the k-points): 2.2 min on 16 vCPUs (Intel Xeon).", "r²SCAN+rVV10 single point with independent-particle optics (74 atoms, 3×3×3 k-mesh, 1 k-point for the optics, 102 empty bands): 44 s on 16 vCPUs (Intel Xeon).", "Together these used 89 vCPU-minutes."]}}